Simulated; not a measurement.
{"property": "capture of carriers at a defect's level", "host": "zinc-blende GaAs", "formula": "GaAs", "space_group": "F-43m", "defect": "O on a site of As next to Si on a site of Ga", "symbol": "O_As–Si_Ga", "level": "(+2/+1)", "series": ["Capture at the levels of O_As–Si_Ga in zinc-blende GaAs", "Capture at the (+2/+1) level of O_As in zinc-blende GaAs, alone and with a neighbouring defect", "Capture at the (+2/+1) level of Si_Ga in zinc-blende GaAs, alone and with a neighbouring defect"], "method": "Every value is calculated by DFT, and not measured, in our plane-wave PAW DFT code. Each is under its method's name: the screened hybrid HSE06; DD-r²SCAN, which is r²SCAN with a share of 1/ε∞ = 0.086 of unscreened exact exchange; the middle-range hybrid HISS; or plain r²SCAN, whose gap is too narrow. The cell has 216 sites, on r²SCAN's lattice, with one mean-value k-point and smooth cutoffs centred on 510 eV (HSE06 and HISS) and 540 eV (DD-r²SCAN and r²SCAN). The defect's runs and the band edges take large frozen cores for As. Each charge's start came from a search of many sites, shapes and spins in r²SCAN and HSE06, on an earlier build. HSE06 relaxed those starts. To find two states that a downhill path joins, one charge's structure is then given the other charge and relaxed. Each method relaxed both states at those spins, and followed each along the line through the minima, with closed shells kept unpolarised. Lower electronic states were searched for at both minima's structures, and not at the other points. The points take a looser SCF tolerance than the default, which moved a test's energy by under 0.2 meV. Where the carrier leaves its orbital on the defect, the difference of the two curves is extended as a straight line. Levels have Kumagai and Oba's correction (Phys. Rev. B 89, 195205), and count from that method's own band edges. The ions beyond the cell are added, as a second vibration that a point charge displaces, to the relaxation energies, Huang–Rhys factors, light, barriers and cross-sections. Cross-sections follow Alkauskas, Yan and Van de Walle (Phys. Rev. B 90, 075202), on each method's anharmonic curves. All take HSE06's electron–phonon coupling with the bands within 26 meV of the edge, uncorrected for the cell's charge, and a point charge's Sommerfeld factor at HSE06's harmonic mean mass. That analysis is by our own code. There is no spin–orbit coupling, dispersion term, vibrational entropy or narrowing of the gap by vibrations.", "lab_check": {"result": "This kind missed most of the marks that were set before it was compared with measurements. Only its levels passed. The figures are HSE06's, mostly for Si, Ge and GaN, and no gate oxide or silicon nitride was checked.", "levels": "Passed in HSE06 and DD-r²SCAN, and missed in the other two. 55 of 57 were found, and missed by 0.13 eV on average (10% of the gap), and by up to 0.67. DD-r²SCAN's missed by 0.13, HISS's by 0.18 and r²SCAN's by 0.28. Differences within a host missed by 0.14 eV, which is 90% of their mean size, though those over 0.2 eV had the right sign in 93% of pairs. The only three in oxides (Ga₂O₃ and ZnO) were all about 0.4 eV too shallow (34 to 71% of their depth). HSE06's gaps of GaN and AlN are 8% too narrow, and the other hybrids' 5 to 16% too wide. Oxides' gaps may be further off.", "relaxation_energies": "Missed. 20 were too large by 0.17 eV on average (53% of the measured mean), as an offset and not a factor, and the other hybrids' were larger still. In GaN about 0.07 eV of that comes from how the measured ones are defined. Changes within a host were good to 28%, and those over 0.1 eV had the right sign in 96% of pairs. Ten phonon energies were 37% too low, largely as they leave out the ions beyond the cell.", "light": "Missed. All 16 energies were too low, by 0.45 eV on average (17%; DD-r²SCAN's missed by 12% and HISS's by 11%) and by up to 1.3 in ZnO, though changes over 0.2 eV within a host all had the right sign. Ten widths in GaN were within 11% on average, but their order was unreliable.", "cross_sections": "Missed badly. 30 of 44 got a value. The 16 that release under three times their relaxation energy were off by a median factor of 10, and by up to 10⁵. The other 14 were off by a median factor of about 6,000, and by up to 10¹⁰ or more, nearly all too low, as were all 7 at attractive centres.", "barriers": "Missed. The cross-sections' own had a value for only 11, which missed by 0.02 eV on average, or as much as their size. Of the 16 classical barriers on the curves, 8 were under 0.1 eV, and the rest were 0.12 to 2.3 eV. So a high barrier or a small cross-section here doesn't show that the real capture is slow."}, "known_error": "A random sample, of 69 levels of 25 defects, was repeated in HSE06 in a cell about twice as large, at one k-point. In gaps over 2 eV the levels moved by 0.3% of the gap on average, the relaxation energies by 1.5% of their mean and the barriers by 5% of theirs. In narrower gaps those were 1.3%, 7% and 27%, the last mostly in a few cases. Cross-sections typically moved under twofold, but at worst by over 10⁵ (in Ge). By the later, fuller set of those repeats, about one in nine distances between the minima, and one in seven Huang–Rhys factors, moved by 10% or more. Searching 26 crossings in all coordinates changed their barriers by about 20% of their mean, and lowered 5 by over 0.1 eV. In a small cell, VASP's HSE06 repeated 172 sums of the two relaxation energies to 0.3% of their mean in the wider gaps, and to 0.5% in the narrower. In one more it ended in another electronic state, and was 55% higher. A barrier that rests on an extended curve is rough. Searching 61 defects again, with three times the random moves, found a lower state at 7 of their 183 stable charges (4%).", "definitions": "Q is the mass-weighted distance along the straight line from the higher charge's minimum (x = 0) to the lower's (x = 1). A charge's relaxation energy is its energy at the other's structure above its own minimum. Its phonon energy is from the cell's curvature along Q about that minimum, and its Huang–Rhys factor counts the phonons in its relaxation. A barrier on the curves is the least classical energy at which the two states meet, with the carrier at its band's edge. Tunnelling or a crossing off the line can make a real activation energy far lower, and a repulsive centre's field adds to it. Marcus's is (released − λ)²/4λ, for the mean relaxation energy λ, where the two are within twofold. A capture is inverted if it releases more than the final charge's relaxation energy. Light's energies are vertical ones, between the level and that band's edge. They're given where they lie in the gap and both charges keep the carrier on the defect, and don't show that it glows. A width is at half height, for a Gaussian. It takes one vibration along the line for all those in the cell, and so is narrower than they would give wherever soft and stiff ones both take part. A cross-section is for direct capture by many phonons alone, into one final structure, and is the coefficient over √(3kT/m), with the density-of-states mass. It leaves out capture through excited or hydrogen-like states, other vibrations, Auger capture and light, so a real one can be far larger. The carrier is taken to be in its band, though many oxides trap holes by themselves. A host's atom between the sites, with an empty site beside it, has sometimes just swung aside by about 1 Å, with its bonds whole. A small v is a vacancy.", "notes_with_values_in_HSE06_unless_they_name_another_method": ["Some of these results are doubtful; see the notes after them."], "band_gap_eV": {"HSE06": 1.35, "DD-r²SCAN": 1.35, "HISS": 1.72, "r²SCAN": 0.96}, "level_above_valence_band_eV": {"HSE06": 0.87, "DD-r²SCAN": 0.8, "HISS": 1.07, "r²SCAN": 0.58}, "distance_between_the_minima_u½Å": {"HSE06": 5.26, "DD-r²SCAN": 5.03, "HISS": 4.93, "r²SCAN": 5.0}, "longest_move_of_an_atom_Å": {"HSE06": 0.55, "DD-r²SCAN": 0.53, "HISS": 0.53, "r²SCAN": 0.51}, "part_of_each_relaxation_energy_from_ions_beyond_the_cell_eV": 0.01, "states": [{"charge": 2, "net_spin_μB": 0, "structure_in_HSE06": "One O lies 0.83 Å from a 4-fold site of As, with 1 Si at 1.63 Å and 1 Ga at 1.97 Å. One Si lies 0.32 Å from a 4-fold site of Ga, with 1 O at 1.63 Å and 3 As at 2.39 to 2.48 Å. Those two atoms are 1.63 Å apart.", "relaxation_energy_eV": {"HSE06": 0.53, "DD-r²SCAN": 0.51, "HISS": 0.58, "r²SCAN": 0.46}, "phonon_energy_meV": {"HSE06": 13, "DD-r²SCAN": 13, "HISS": 14, "r²SCAN": 13}, "Huang_Rhys_factor": {"HSE06": 41.0, "DD-r²SCAN": 38.0, "HISS": 40.0, "r²SCAN": 36.0}}, {"charge": 1, "net_spin_μB": 1, "structure_in_HSE06": "One O lies 0.93 Å from a 4-fold site of As, with 1 Si at 1.62 Å and 1 Ga at 1.95 Å. One Si lies 0.31 Å from a 4-fold site of Ga, with 1 O at 1.62 Å and 3 As at 2.38 to 2.48 Å. Those two atoms are 1.62 Å apart.", "relaxation_energy_eV": {"HSE06": 0.34, "DD-r²SCAN": 0.35, "HISS": 0.36, "r²SCAN": 0.31}, "phonon_energy_meV": {"HSE06": 12, "DD-r²SCAN": 13, "HISS": 14, "r²SCAN": 12}, "Huang_Rhys_factor": {"HSE06": 27.0, "DD-r²SCAN": 27.0, "HISS": 26.0, "r²SCAN": 25.0}}], "electron_capture": {"reaction": "O_As–Si_Ga(+2) + e⁻ → O_As–Si_Ga(+1)", "centre": "attractive", "energy_released_eV": {"HSE06": 0.48, "DD-r²SCAN": 0.55, "HISS": 0.65, "r²SCAN": 0.38}, "barrier_on_the_curves_eV": {"HSE06": 0.09, "DD-r²SCAN": "not found, as the level stops moving", "HISS": "not found, as the level stops moving", "r²SCAN": 0.01}, "Marcus's_barrier_eV": {"HSE06": 0.0, "DD-r²SCAN": 0.01, "HISS": 0.02, "r²SCAN": 0.0}, "emitted_light_eV": {"HSE06": 0.14, "DD-r²SCAN": 0.19, "HISS": 0.28, "r²SCAN": 0.07}, "its_width_at_0_K_eV": {"HSE06": 0.1, "DD-r²SCAN": 0.1, "HISS": 0.1}, "absorbed_light_that_frees_the_carrier_eV": {"HSE06": 1.01, "DD-r²SCAN": 1.06, "HISS": 1.23, "r²SCAN": 0.84}, "doubts_on_the_cross_section": "A value over 7.0e-13 cm² passes what s-wave scattering allows at 300 K, so it only shows that the capture is very fast.", "direct_multiphonon_cross_section_at_300_K_cm²": {"HSE06": 1.6e-13, "r²SCAN": 1.2e-12}, "in_HSE06": {"coupling_eV_per_u½Å": 0.04, "coupling_taken_at": "O_As–Si_Ga(+1)", "Sommerfeld_factor_at_300_K": 5.9, "coefficient_at_300_K_cm³_per_s": 7.6e-06, "cross_section_cm²": {"150 K": 1.1e-13, "450 K": 1.9e-13}, "its_activation_energy_near_300_K_eV": 0.01}}, "hole_capture": {"reaction": "O_As–Si_Ga(+1) + h⁺ → O_As–Si_Ga(+2)", "centre": "repulsive", "energy_released_eV": {"HSE06": 0.87, "DD-r²SCAN": 0.8, "HISS": 1.07, "r²SCAN": 0.58}, "barrier_rests_on_an_extended_curve_in": "HSE06, DD-r²SCAN and r²SCAN", "barrier_on_the_curves_eV": {"HSE06": 0.06, "DD-r²SCAN": 0.04, "HISS": 0.12, "r²SCAN": 0.01}, "Marcus's_barrier_eV": {"HSE06": 0.11, "DD-r²SCAN": 0.08, "HISS": 0.19, "r²SCAN": 0.02}, "emitted_light_eV": {"HSE06": 0.34, "DD-r²SCAN": 0.29, "HISS": 0.49, "r²SCAN": 0.12}, "its_width_at_0_K_eV": {"HSE06": 0.19, "DD-r²SCAN": 0.19, "HISS": 0.21}, "absorbed_light_that_frees_the_carrier_eV": {"HSE06": 1.21, "DD-r²SCAN": 1.15, "HISS": 1.44, "r²SCAN": 0.89}, "direct_multiphonon_cross_section_at_300_K_cm²": {"HSE06": 1.2e-16, "DD-r²SCAN": 1.5e-16, "HISS": 2.1e-17}, "its_range_among_the_hybrids_in_decades": 0.9, "in_HSE06": {"coupling_eV_per_u½Å": 0.02, "coupling_taken_at": "O_As–Si_Ga(+1)", "Sommerfeld_factor_at_300_K": 0.13, "coefficient_at_300_K_cm³_per_s": 1.9e-09, "cross_section_cm²": {"150 K": 1.7e-17, "450 K": 2.5e-16}, "its_activation_energy_near_300_K_eV": 0.05}}, "agreement_between_methods": {"the_level_lies": {"in the gap's upper half": "HSE06, DD-r²SCAN, HISS and r²SCAN"}, "the_lower_barrier_on_the_curves_is": {"neither, within 0.05 eV or both too high": "HSE06 and r²SCAN"}, "the_electron's_capture_is": {"inverted": "HSE06, DD-r²SCAN, HISS and r²SCAN"}, "the_hole's_capture_is": {"inverted": "HSE06, DD-r²SCAN, HISS and r²SCAN"}, "range_of_λ_among_the_hybrids_as_percent_of_its_mean": 9}, "atoms_in_HSE06": {"orbital_that_takes_the_carrier": "By Löwdin's projections at x = 0.4 and one k-point, which can make like atoms differ, it has 35% on Ga3 (mostly p) and 15% on Ga2 (mostly p), and 16% on the half of the atoms that is furthest from the defect.", "bonds_and_near_distances_that_change_most_Å_from_+2_to_+1": ["Ga3–As4 2.395 → 2.483", "Ga3–As6 2.395 → 2.458", "Ga3–As7 2.394 → 2.451", "As7–Ga5 2.488 → 2.451", "As6–Ga4 2.490 → 2.459", "Ga2–As5 2.395 → 2.419"], "columns": "atom | place at x = 0, in Å from the defect's middle | move to x = 1, in Å | moments at x = 0 and 1, in μB | Bader charges likewise", "nearest_atoms": ["O1 | -0.52 0.52 -0.34 | -0.04 -0.07 0.09 | 0.00 0.05 | -1.55 -1.57", "Si1 | 0.52 -0.52 0.34 | 0.01 -0.04 0.04 | 0.00 0.02 | 1.94 1.97", "Ga1 | -1.83 1.83 0.33 | 0.00 0.00 0.00 | 0.00 0.03 | 1.10 1.10", "As1 | 2.11 0.65 1.69 | 0.01 0.00 0.01 | 0.00 0.00 | -0.92 -0.93", "As2 | -0.65 -2.11 1.69 | 0.01 -0.03 0.03 | 0.00 0.00 | -0.92 -0.94", "As3 | 1.97 -1.97 -1.05 | 0.01 0.00 0.00 | 0.00 0.00 | -0.83 -0.84", "Ga2 | -2.37 -1.01 -2.84 | 0.11 0.11 0.05 | 0.00 0.07 | 0.79 0.76", "Ga3 | 1.01 2.37 -2.84 | -0.36 -0.33 0.25 | 0.00 0.36 | 0.79 0.62", "As4 | 2.19 3.54 -1.11 | -0.08 -0.07 -0.07 | 0.00 0.04 | -0.80 -0.80", "As5 | -3.54 -2.19 -1.11 | 0.04 0.04 -0.01 | 0.00 0.00 | -0.80 -0.80", "As6 | 2.18 0.65 -4.02 | -0.03 0.05 0.02 | 0.00 0.06 | -0.80 -0.80", "As7 | -0.71 3.54 -4.02 | 0.04 -0.01 0.00 | 0.00 0.07 | -0.81 -0.81", "Ga4 | 3.62 2.11 -5.43 | -0.03 -0.01 0.02 | 0.00 0.02 | 0.81 0.81", "Ga5 | 0.77 4.96 -5.43 | -0.01 -0.01 0.01 | 0.00 0.02 | 0.81 0.82"]}, "curves_in_HSE06": {"columns": "x | Q in u½Å | the cell's energy in eV above its own minimum, of O_As–Si_Ga(+2) | of O_As–Si_Ga(+1). Brackets mark a point that the curve leaves out, as one charge's electrons are changing their state there or before it, and a dash one that wasn't obtained.", "points": ["-2.10 | -11.06 | 2.553 | –", "-1.55 | -8.17 | 1.398 | –", "-1.03 | -5.43 | 0.609 | (0.887)", "-0.51 | -2.69 | 0.146 | 0.582", "0.00 | 0.00 | 0.000 | 0.323", "0.20 | 1.05 | 0.021 | 0.233", "0.40 | 2.10 | 0.084 | 0.146", "0.60 | 3.16 | 0.188 | 0.071", "0.80 | 4.21 | 0.332 | 0.019", "1.00 | 5.26 | 0.513 | 0.000", "1.55 | 8.16 | (1.175) | 0.160", "2.06 | 10.85 | (1.859) | 0.585", "2.61 | 13.75 | – | 1.175", "3.16 | 16.64 | – | 1.673"]}, "host_crystal": {"primitive_cell_Å": ["2.8340 -2.8341 0.0000", "-2.8340 0.0000 -2.8340", "2.8340 2.8341 0.0000"], "supercell_matrix": [[3, 6, 3], [3, 0, 3], [3, 0, -3]], "nearest_image_Å": 17, "means_over_directions_in_r²SCAN": {"optical_permittivity": 11.67, "static_permittivity": 13.6, "mean_longitudinal_optical_phonon_meV": 36}, "masses_of_one_band_and_valley_in_HSE06": {"electron": {"density_of_states": 0.061, "harmonic_mean": 0.061}, "hole": {"density_of_states": 0.58, "harmonic_mean": 0.13}}}, "notes_on_the_results": {"notes_with_values_in_HSE06_unless_they_name_another_method": ["O_As–Si_Ga(+1) is never the lowest charge (a negative U), by at least 0.27 eV: +2 and 0 are equal at 0.60 eV from the valence band's edge.", "In DD-r²SCAN and HISS the level stops moving along the line before it reaches the conduction band. An excited state, which an extended curve may follow, or other motions could still take it there, so this doesn't show that electrons are captured slowly.", "In this host bonds that should be equal can come out slightly unequal. "]}, "run_times": ["HSE06 relaxation and search for lower electronic states in our DFT code, 3 runs (216 atoms): 47 to 92 s each on one H100.", "HSE06 in our DFT code: both charges' relaxations, the points of both curves, and the searches for lower electronic states (216 atoms): 533 s on one H100.", "HSE06 relaxation of the perfect supercell, and band edges in the primitive cell, in our DFT code (216 atoms): 16 s on one H100.", "HSE06 electron–phonon couplings with the band edges in our DFT code (216 atoms): 577 s on one H100.", "DD-r²SCAN in our DFT code: both charges' relaxations, the points of both curves, and the searches for lower electronic states (216 atoms): 691 s on one H100.", "DD-r²SCAN relaxation of the perfect supercell, and band edges in the primitive cell, in our DFT code (216 atoms): 33 s on one H100.", "HISS in our DFT code: both charges' relaxations, the points of both curves, and the searches for lower electronic states (216 atoms): 554 s on one H100.", "HISS relaxation of the perfect supercell, and band edges in the primitive cell, in our DFT code (216 atoms): 32 s on one H100.", "r²SCAN in our DFT code: both charges' relaxations, the points of both curves, and the searches for lower electronic states (216 atoms): 3,271 s on 32 vCPUs (AMD EPYC 9755).", "r²SCAN relaxation of the perfect supercell, and band edges in the primitive cell, in our DFT code (216 atoms): 182 s on 32 vCPUs (Intel Xeon)."]}